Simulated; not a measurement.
{"formula": "Mg2CdSe3", "space_group": "Cc", "property": "piezoelectric response", "method": {"name": "r²SCAN+rVV10, from the Berry phases and stresses of strained cells, the Born charges and the vibrations at Γ, at 0 K, with the response to a field in r²SCAN", "program": "dft", "known_error": "In our tests of r²SCAN on three crystals like wurtzite, d₃₃ was 2 to 20% from the measured one, and a soft crystal's coefficients, or those whose electrons' and atoms' parts largely cancel, can be much further off."}, "notes": ["The coefficients are the independent ones of one domain, in Voigt's notation, with x along a and y in the plane of a and b. e is for a held strain, and d for a free crystal.", "The remaining notes are on the crystal's structure and ground state.", "The gap in r²SCAN+rVV10 is typically 20 to 30% too narrow, by our tests."], "structure": {"cell": {"a": 7.326, "b": 12.69, "c": 7.331, "beta": 109.49}, "sites": [["Mg", "4a", 0, 0.0829, 0], ["Mg", "4a", 0.002, 0.2487, 0.5], ["Cd", "4a", 0.0019, 0.4151, 0.001], ["Se", "4a", 0.3708, 0.0875, 0.1184], ["Se", "4a", 0.3732, 0.2551, 0.6288], ["Se", "4a", 0.3851, 0.4168, 0.1291]], "relaxed_in": "r²SCAN+rVV10", "starting_structure": "a calculated one from the Alexandria database"}, "values": {"largest_longitudinal_e_C_per_m2": 0.28, "largest_longitudinal_d_pC_per_N": 5.8, "largest_shear_d_pC_per_N": 10.1, "size_of_hydrostatic_d_pC_per_N": 0.0, "largest_longitudinal_g_mV_m_per_N": 84.6, "largest_thickness_coupling_k2_percent": 1.4, "largest_shear_thickness_coupling_k2_percent": 3.5, "largest_clamped_film_e31f_C_per_m2": 0.26, "largest_harvesting_figure_GPa": 1.0, "e_C_per_m2": {"e11": 0.2, "e12": -0.19, "e13": 0.0, "e15": 0.14, "e24": 0.14, "e26": -0.19, "e31": 0.14, "e32": 0.13, "e33": -0.27, "e35": 0.0}, "d_pC_per_N": {"d11": 4.1, "d12": -4.0, "d13": -0.1, "d15": 5.8, "d24": 6.4, "d26": -7.8, "d31": 2.9, "d32": 2.8, "d33": -5.6, "d35": 0.1}, "elastic_constants_GPa": {"C11": 78.5, "C12": 40.7, "C13": 35.8, "C22": 78.7, "C23": 35.8, "C33": 83.9, "C44": 13.8, "C55": 14.0, "C66": 18.9, "C15": 7.0, "C25": -7.1, "C35": -0.1, "C46": -7.1}}, "ground_state": {"method": "r²SCAN+rVV10", "program": "dft", "energy_above_hull_meV_per_atom": 17, "magnetic_order": "none"}, "notes_on_the_results": {"notes": ["The longitudinal e is largest in size along (x, y, z) = (0.94, 0.00, 0.33), at +0.28 C/m². Of that, −0.56 comes from the electrons with the atoms held, and +0.84 from the atoms' shifts.", "A plate's most nearly longitudinal thickness vibration has a coupling k² of up to 1.4%, with the plate's normal along (x, y, z) = (0.94, 0.00, 0.33). Along it, the static permittivity with the cell held is 7.5, and the stiffness against stretching is 84 GPa. A shear thickness vibration's k² is up to 3.5%, with the normal along b.", "In a film that its substrate holds in the plane, the transverse coefficient e₃₁,f, which is the charge on its faces for a stretch in the plane, is up to 0.26 C/m² in size, with the film's normal along (x, y, z) = (−0.47, 0.82, 0.34). The harvesting figure e₃₁,f²/ε is up to 1.0 GPa, with the normal along (x, y, z) = (−0.47, 0.82, 0.34), where the film's relative permittivity is 7.6.", "In size, the largest longitudinal d is 5.8 pC/N, along (x, y, z) = (0.94, 0.00, 0.33). The largest voltage coefficient g of a plate with electrodes on its faces, which is d over the free crystal's permittivity, both along its normal, is 84.6 mV m/N, along (x, y, z) = (0.94, 0.00, 0.33). The largest shear coefficient of any cut is 10.1 pC/N in size, with the field along b, and the shear in a plane that contains the field. The hydrostatic coefficient, which is the polarisation that an equal pressure on all sides gives, is 0.0 pC/N in size."]}, "run_times": {"this_property": ["r²SCAN+rVV10 finite-difference Γ-point phonons with their ground state (12 atoms, 60 k-points): 9.2 min on 16 vCPUs (AMD EPYC).", "r²SCAN DFPT permittivity and Born charges with their ground state (12 atoms, 60 k-points, 504-point k-mesh for the field's response in a reduced basis): 8.2 min on 16 vCPUs (AMD EPYC).", "r²SCAN+rVV10 single point with Berry-phase polarisation, 5 runs (12 atoms, 4×4×4 k-mesh): 2.1 to 2.5 min each on 4 vCPUs (Intel Xeon), summing to 11 min.", "r²SCAN+rVV10 single point with Berry-phase polarisation, 4 runs (12 atoms, 4×4×4 k-mesh): 32 to 50 s each on 16 vCPUs (AMD EPYC), summing to 2.8 min.", "Together these used 6.1 vCPU-hours."]}}